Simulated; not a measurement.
{"formula": "Li8TaNb7O24", "space_group": "R3", "property": "point defect", "of": {"defect": "Ta on Nb's site", "site": ["Nb", "9b", 0.0021, 0.5017, 0.281]}, "method": {"name": "DD-RSH-CAM supercell at one k-point, with the atoms relaxed from where r²SCAN left them after a search in PBEsol, and corrected for its size, with r²SCAN's changes of energy in a larger supercell of 160 atoms", "program": "VASP 6.6.1, with our DFT code for the band gap and the permittivities, and pydefect 0.10.1 for the correction", "known_error": "This sort of defect wasn't checked systematically, but donors' levels deeper than 0.1 eV were 0.4 eV from measured ones on average, and anion vacancies' 0.2 eV; those tests had no larger supercell and no relaxation in the hybrid."}, "notes": ["VASP then relaxed the perfect cell and six of the defect's structures in DD-RSH-CAM, on the same lattice. The perfect cell's atoms moved by up to 0.04 Å, which gained 0.43 eV, and the defect's structures were given the same moves beforehand. The valence-band top is the perfect cell's highest level, moved by r²SCAN's step from its k-point to the true top. The gap of 6.21 eV is DD-RSH-CAM's by our DFT code on r²SCAN's structure, plus the 0.12 eV by which relaxing widened it at the cell's k-point. These values leave out spin–orbit coupling, which narrows the ground state's gap by 0.05 eV. DD-RSH-CAM's share of exact exchange falls from 100% at short range to 20% at long range, which is the inverse of the crystal's electronic permittivity, and is half way between at 0.3 Å. Where a band edge is made of d levels whose shell isn't full, DD-RSH-CAM's gap can be far too wide: by 1 to 3 eV in the monoxides from MnO to NiO (Liu et al., 2020, J. Phys.: Condens. Matter 32, 015502). In our tests it is 0.7 eV too wide in TiO₂, whose shell is empty, and in LiCoO₂, whose cobalt has no moment, it is 6.5 eV where HSE06 gives 4.2.", "Where Ta has a partly filled d or f shell, its levels are less sure, since its starting structures and spins are r²SCAN's, and a hybrid too can misplace such a shell.", "But for a few atoms, the crystal's cell is nearly 4 copies of a smaller one. The smaller cell's bands and phonon branches are folded into this one's zone, so a gap may be direct, or a state or mode lie at Γ, only by that folding.", "The remaining notes are on the crystal's structure and ground state.", "In a wide-gap oxide of Ti, V, Nb, Ta, Mo or W, the gap in r²SCAN is typically 0 to 15% below the measured edge of absorption, by our tests."], "caution": "Some of these results are doubtful; see the notes after them.", "values": {"host_band_gap_eV": 6.21, "stable_charges": [4, 0], "further_charges_may_be_stable": true, "transition_levels": [{"charges": "+4/0", "above_valence_band_eV": 1.77, "below_conduction_band_eV": 4.44}]}, "structure": {"cell": {"a": 10.274, "c": 13.874}, "sites": [["Li", "3a", 0, 0, 0], ["Li", "3a", 0, 0, 0.4978], ["Li", "9b", 0.0001, 0.4999, 0.4984], ["Li", "9b", 0.1666, 0.8326, 0.3323], ["Ta", "3a", 0, 0, 0.7836], ["Nb", "3a", 0, 0, 0.2802], ["Nb", "9b", 0.0021, 0.5017, 0.281], ["Nb", "9b", 0.1666, 0.8334, 0.1135], ["O", "9b", 0.0222, 0.1717, 0.2171], ["O", "9b", 0.022, 0.3508, 0.7168], ["O", "9b", 0.0225, 0.6721, 0.2174], ["O", "9b", 0.0237, 0.8515, 0.7173], ["O", "9b", 0.1494, 0.4777, 0.217], ["O", "9b", 0.1497, 0.6719, 0.7173], ["O", "9b", 0.1616, 0.0185, 0.8834], ["O", "9b", 0.1615, 0.1445, 0.3839]], "relaxed_in": "r²SCAN", "starting_structure": "an ordered model of a disordered alloy, made by putting other elements into a structure from the Materials Project or the Crystallography Open Database and relaxing it with the learned potential PET-OMat"}, "ground_state": {"method": "r²SCAN", "program": "our DFT code", "energy_above_hull_meV_per_atom": 0, "magnetic_order": "none"}, "notes_on_the_results": {"notes": ["Charges from +4 to −2 were calculated, in a supercell of 80 atoms whose images lie 10.3 Å apart. There, at one mean-value k-point, away from Γ, VASP relaxed 146 defect structures with PBEsol, and then, with r²SCAN, the best at each charge that the defect held. A relaxation stops, often at its first step in the second functional, once it is predicted to gain under 4 meV more in the first or 8 meV in the second, and that gain is counted. One that runs out of steps may have up to 50 meV left. The size correction (after Kumagai and Oba) uses a static permittivity of 25 to 40 by axis. Each of three sites of Nb had its own search through the charges. The numbers here are for the site Nb2, on which the defect costs least in r²SCAN, to within 0.1 eV, in mid-gap.", "The study in r²SCAN has these doubts. At a charge of −1, but for the move of the conduction-band bottom to HSE06's, electrons are bound hardly more deeply than in the perfect crystal, if at all, and may lie on the host. So that charge isn't counted. Whether a charge more negative than 0 is stable isn't known, since that turns on an energy that this method can't give. The hybrid started only from its structures, so a level beside a charge of −1 isn't settled here either.", "A carrier that is widely spread in r²SCAN isn't shown to be localised in the hybrid. In so small a cell its exchange with itself and the size correction then make its level too deep, so that isn't settled.", "A charge of −1 isn't counted, since its last carriers may belong to the host, and stay near the defect only in so small a cell. But it may be a real state of the defect.", "With r²SCAN, VASP also relaxed the states that are stable or nearly so in a larger supercell, of 160 atoms whose images lie 12.7 Å apart, and corrected them likewise. That changed their energies by +0.24 eV at +4, +0.24 eV at +3, +0.14 eV at +2, +0.05 eV at +1, 0.00 eV at 0 and +0.08 eV at −1. DD-RSH-CAM wasn't run in that cell, and its energies at those charges are given the same changes.", "As the Fermi level rises through the gap, the defect's charge seems to go from +4 to 0, then −1. (+4/0) lies 1.77 eV above the valence-band top and 4.44 eV below the conduction-band bottom. It takes more than one electron at once (negative U), and there the charge +3 lies 0.19 eV higher, +2 lies 0.14 eV higher and +1 lies 0.11 eV higher. (0/−1) isn't settled, and came out 5.39 eV above the valence-band top and 0.82 eV below the conduction-band bottom.", "Counting from the valence-band top, the study from r²SCAN's energies, in HSE06's gap of 5.0 eV, has (+4/0) at 0.87 eV; (0/−1) at 4.87 eV. That puts (+4/0) 4.17 eV and (0/−1) 0.16 eV below HSE06's conduction-band bottom. Not all of that study's levels are settled.", "At a charge of 0, it has 6 O at 1.88 to 2.09 Å, where Nb had 6 O at 1.85 to 2.13 Å. At a charge of −1, with one unpaired electron and 82% of the atoms' spin on eight Nb, it has 6 O at 1.88 to 2.09 Å, where Nb had 6 O at 1.85 to 2.13 Å. At a charge of +4, it has 5 O at 1.82 to 2.19 Å, where Nb had 6 O at 1.85 to 2.13 Å (of which 1 O is now 2.43 Å away), and lies 0.4 Å off the site, and one O atom has moved 1.5 Å off its site.", "At a charge of +2 it can rearrange, but the best such structure that was found misses being stable by 0.14 eV where it comes nearest: it has 6 O at 1.84 to 2.11 Å, where Nb had 6 O at 1.85 to 2.13 Å, and lies 0.3 Å off the site, and one O atom has moved 1.0 Å off its site.", "The defect's own relaxation in DD-RSH-CAM gained 0.11 eV at +4, 0.14 eV at +3, 0.06 eV at +2, 0.04 eV at +1, 0.00 eV at 0 and 0.02 eV at −1.", "The following capture's numbers are only for information, and aren't settled, since one of its two states isn't counted as stable. At a charge of +4 the defect can capture an electron from the conduction-band bottom, which frees 4.25 eV. Its luminescence isn't settled, since a carrier has a wide orbital, which in so small a cell gains too much by exchange with itself, so these numbers are only for information. The atoms then move, by 5.7 amu^½ Å in mass-weighted distance, and give 3.17 eV to phonons, so the emission peaks at 1.08 eV. Of that relaxation, 0.25 eV is the correction for the cell's size, mostly for the ions' polarisation beyond it. The motion and its forces are only those within the cell. By the forces that set off that motion, the phonons' mean energy is 19 meV, and so the Huang–Rhys factor is 169. That makes the band 0.57 eV wide at half its height in the cold, and 0.97 eV at 300 K. The two states' parabolas cross 0.09 eV up, which is the classical barrier to capture without light. Any error in DD-RSH-CAM's gap passes into these energies. This capture is at the level (+4/+3), 1.96 eV above the valence-band top and 4.25 eV below the conduction-band bottom. That isn't among the levels above, since the state at a charge of +3 misses being stable by 0.19 eV where it comes nearest. In that state, with one unpaired electron and 91% of the atoms' spin on two O, it has 6 O at 1.82 to 2.22 Å, where Nb had 6 O at 1.85 to 2.13 Å, and lies 0.4 Å off the site, and one O atom has moved 1.2 Å off its site.", "The levels on the other sites are only for information, and are from r²SCAN's energies in the first supercell, counted from HSE06's valence-band top. On Nb3 it costs 0.01 eV more in mid-gap, and has (+4/0) at 0.94 eV; (0/−1) at 4.80 eV. On Nb1 it costs 0.01 eV more in mid-gap, and has (+3/0) at 0.92 eV.", "An electron that might trap itself beside it wasn't sought. This Ta has no valence electron left to give once the defect's charge is 0, so at +4 the further holes are on the host's atoms, some of which may have formed a new bond. Only the nearest neighbours are listed, so longer bonds may be left out. An element's sites are numbered in the order in which the structure lists them.", "In the study in r²SCAN, the last hole at a charge of +4 is bound hardly more deeply, if at all, than one that traps itself in the perfect crystal, which gains 0.76 eV with its self-interaction avoided. So it may belong or pass to the host, and that charge may not be stable."]}, "run_times": {"this_property": ["Our DFT code, r²SCAN DFPT permittivity and Born charges with their ground state (40 atoms, 3×3×3 k-mesh, further k-points of its own for the field's response): 30 s on 16 vCPUs (AMD EPYC).", "Our DFT code, RPA@r²SCAN dielectric matrix at one q-point with its ground state (40 atoms, 1 k-point, 1,764 empty bands, 150 eV screening cutoff): 48 s on 16 vCPUs (AMD EPYC).", "Our DFT code, DD-RSH-CAM single point (40 atoms, 3×3×3 k-mesh): 2.4 min on 16 vCPUs (AMD EPYC).", "Our DFT code, DD-RSH-CAM's screened stand-in single point with band energies (40 atoms, 3×3×3 k-mesh, bands at 6 k-points): 6.2 min on 16 vCPUs (AMD EPYC).", "Our DFT code, HSE06 single point with band energies (40 atoms, 3×3×3 k-mesh, bands at 6 k-points): 4.4 min on 16 vCPUs (AMD EPYC).", "Our DFT code, r²SCAN single point with band energies (40 atoms, 54 k-points, bands at 4 k-points): 17 s on 16 vCPUs (AMD EPYC).", "Our DFT code, r²SCAN DFPT Γ-point phonons, permittivity and Born charges with their ground state (40 atoms, 3×3×3 k-mesh, further k-points of its own for the field's response): 2.0 min on 16 vCPUs (AMD EPYC).", "pydefect, finite-size charge corrections, 179 runs: 1 to 4 s each on 4 vCPUs, summing to 7.0 min.", "Its runs, timed or not, include those on the perfect crystal, and the semilocal search for the defect's structures."]}}